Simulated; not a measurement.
{"formula": "Mg4CoO5", "space_group": "P-1", "property": "band gap", "method": {"name": "HSE06, without phonons or spin–orbit coupling", "program": "dft", "known_error": "In our tests on 44 magnetic insulators of 3d metals, HSE06 missed the measured gap, mostly an edge of absorption, by 0.7 eV on average, and was usually too wide."}, "notes": ["Whether the gap is direct is judged in the zone of the magnetic cell, which is twice as large as the crystal's primitive cell and folds its bands.", "Excitations within a partly filled d shell can absorb light far below this gap.", "The remaining notes are on the crystal's structure and ground state.", "r²SCAN+U can choose the wrong magnetic order, or give one to a crystal that really has none."], "structure": {"cell": {"a": 5.16, "b": 5.165, "c": 7.892, "alpha": 109.11, "beta": 102.65, "gamma": 99.5}, "sites": [["Mg", "1a", 0, 0, 0], ["Mg", "1f", 0.5, 0, 0.5], ["Mg", "2i", 0.1019, 0.2017, 0.6999], ["Mg", "2i", 0.2, 0.4002, 0.4], ["Mg", "2i", 0.3011, 0.6039, 0.1001], ["Co", "2i", 0.4, 0.7997, 0.8], ["O", "2i", 0.0457, 0.5986, 0.8507], ["O", "2i", 0.147, 0.799, 0.5468], ["O", "2i", 0.2454, 0.9982, 0.2502], ["O", "2i", 0.3474, 0.205, 0.9489], ["O", "2i", 0.4505, 0.3942, 0.6477]], "relaxed_in": "r²SCAN+U (U = 2.3 eV on Co)", "starting_structure": "a calculated one from the Open Quantum Materials Database"}, "values": {"band_gap_eV": 4.47, "gap_type": "direct", "least_direct_gap_eV": 4.47, "sizes_of_the_largest_moments_within_atomic_spheres_μB": {"Co": 2.63}}, "ground_state": {"method": "r²SCAN+U", "program": "dft", "energy_above_hull_meV_per_atom": 2, "band_gap_eV": 3.41, "magnetic_order": "antiferromagnetic"}, "run_times": {"this_property": ["HSE06 single point with band energies (40 atoms, 16 k-points, bands at 5 k-points, spin-polarised): 2.9 min on 16 vCPUs (AMD EPYC)."]}}